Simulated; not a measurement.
{"formula": "Cs2HgGeS4", "space_group": "C2", "property": "effective masses", "method": {"name": "r²SCAN+rVV10 without spin–orbit coupling or phonons, as the bare bands' conductivity masses, averaged over each edge's carriers at 300 K", "program": "The DFT code and BoltzTraP2 26.3.1", "known_error": "We have no test on bands as narrow as its holes', whose masses depend strongly on the functional, and whose real carriers often hop as small polarons, while in our tests the electrons' masses of 12 semiconductors were 8% off HSE06's."}, "notes": ["A carrier's mass is the harmonic mean over directions.", "The distance to the next band is the least at one k-point, among the states within 0.1 eV of the edge.", "Coordinates of k are in the reciprocal axes of the conventional cell.", "The remaining notes are on the crystal's structure and ground state.", "The gap in r²SCAN+rVV10 is typically 20 to 30% too narrow, by our tests."], "values": {"electron_mass_mₑ": 0.54, "electron_masses_by_direction_mₑ": {"at 5° from the normal to the ab plane": 0.33, "at 5° from a": 0.74, "along b": 0.89}, "electron_density_of_states_mass_mₑ": 0.56, "effective_density_of_conduction_states_at_300_K_per_cm3": 1e+19, "conduction_bottom_at": "Γ", "distance_to_the_next_conduction_band_eV": 1.17, "hole_mass_mₑ": 4.0, "hole_masses_by_direction_mₑ": {"at 9° from a": 3.2, "along b": 3.8, "at 9° from the normal to the ab plane": 5.9}, "hole_density_of_states_mass_mₑ": 5.9, "effective_density_of_valence_states_at_300_K_per_cm3": 3.6e+20, "valence_top_at": "near k = (0.14, 0.05, 0.17)", "distance_to_the_next_valence_band_eV": 0.02}, "structure": {"cell": {"a": 10.423, "b": 8.532, "c": 7.263, "beta": 131.42}, "sites": [["Cs", "2a", 0, 0, 0], ["Cs", "2b", 0, 0.8172, 0.5], ["Hg", "2a", 0, 0.4784, 0], ["Ge", "2b", 0, 0.3034, 0.5], ["S", "4c", 0.1343, 0.4622, 0.4191], ["S", "4c", 0.2061, 0.1829, 0.8412]], "relaxed_in": "r²SCAN+rVV10", "starting_structure": "a calculated one from the Alexandria database"}, "ground_state": {"method": "r²SCAN+rVV10", "program": "dft", "energy_above_hull_meV_per_atom": 30, "magnetic_order": "none"}, "run_times": {"this_property": ["r²SCAN+rVV10 single point with band energies, 6 runs (8 atoms, 45 k-points): from 10 s (bands at 68 k-points) to 37 s (bands at 260 k-points) on 16 vCPUs (Intel Xeon), summing to 2.3 min.", "r²SCAN+rVV10 single point with band energies (8 atoms, 45 k-points, bands at 1 k-point): 11 s on 4 vCPUs (Intel Xeon).", "BoltzTraP2, band interpolation and Boltzmann transport (8 atoms, 4 bands, 669 irreducible k-points): 27 s on 4 vCPUs (AMD EPYC).", "Together these used 40 vCPU-minutes."]}}